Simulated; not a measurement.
{"formula": "CaFeGe", "space_group": "P4/nmm", "property": "band gap", "method": {"name": "HSE06, without phonons or spin–orbit coupling", "program": "dft", "known_error": "In our tests on 44 magnetic insulators of 3d metals, HSE06 missed the measured gap, mostly an edge of absorption, by 0.7 eV on average, and was usually too wide."}, "notes": ["Whether the gap is direct is judged in the zone of the magnetic cell, which is twice as large as the crystal's primitive cell and folds its bands.", "HSE06 can open a false gap in a magnetic chalcogenide, pnictide or intermetallic compound of V, Cr, Fe, Co or Ni that is really a metal, or make a real gap far too wide: in one of our tests three times the measured one.", "The remaining notes are on the crystal's structure and ground state.", "r²SCAN puts the magnetic metals Cr, Fe and Co too low in energy beside many of their compounds, so one that has been made can seem unstable, most of all where that element is among its competing phases.", "r²SCAN can give a metal moments that are too large, or that the real one lacks, and can choose the wrong order."], "caution": "The crystal's structure or ground state is in some doubt; see the notes after the results.", "structure": {"origin_choice": 2, "cell": {"a": 4.167, "c": 6.937}, "sites": [["Ca", "2c", 0.25, 0.25, 0.3274], ["Fe", "2a", 0.75, 0.25, 0], ["Ge", "2c", 0.25, 0.25, 0.7945]], "relaxed_in": "r²SCAN", "starting_structure": "a calculated one from the Alexandria database"}, "values": {"band_gap_eV": 0.44, "gap_type": "indirect", "least_direct_gap_eV": 0.5}, "ground_state": {"method": "r²SCAN", "program": "dft", "energy_above_hull_meV_per_atom": 99, "band_gap_eV": 0.0, "magnetic_order": "antiferromagnetic"}, "notes_on_the_results": {"notes": ["The remaining notes are on the crystal's structure and ground state.", "In its magnetic order, a distortion strains the crystal by up to 1.4%, which is averaged out in the structure that is given."]}, "run_times": {"this_property": ["HSE06 single point with band energies, 2 runs (12 atoms, 64 k-points, spin-polarised): 43 s (bands at 5 k-points) and 51 s (bands at 6 k-points) on 16 vCPUs.", "HSE06 single point (12 atoms, 64 k-points, spin-polarised): 30 s on 16 vCPUs (AMD EPYC).", "Together these used 33 vCPU-minutes."]}}